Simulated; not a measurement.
{"formula": "Mg3Nb6O11", "space_group": "P-3m1", "property": "electronic permittivity and Born charges", "method": {"name": "HSE06 perturbation theory, with the ions held, on the structure from r²SCAN", "program": "dft", "known_error": "In our tests of HSE06 on 19 crystals without moments, the electronic permittivity was typically 2% from the measured one, and at worst 35% too low."}, "notes": ["The structure's stability wasn't tested in HSE06."], "caution": "Some of these results are doubtful; see the notes after them.", "structure": {"cell": {"a": 6.049, "c": 7.467}, "sites": [["Mg", "1a", 0, 0, 0], ["Mg", "2d", "1/3", "2/3", 0.0764], ["Nb", "6i", 0.1544, 0.8456, 0.653], ["O", "2d", "1/3", "2/3", 0.8124], ["O", "3f", 0.5, 0, 0.5], ["O", "6i", 0.1559, 0.8441, 0.1733]], "relaxed_in": "r²SCAN", "starting_structure": "a measured one from the Crystallography Open Database"}, "values": {"electronic_permittivity": null, "refractive_index": null, "principal_refractive_indices": null, "birefringence": null, "reflectance_below_the_gap": null, "electronic_polarisability_Å3_per_formula_unit": null, "electronic_permittivity_tensor": null, "born_charges_e": null}, "ground_state": {"method": "r²SCAN", "program": "dft", "energy_above_hull_meV_per_atom": 0, "magnetic_order": "none"}, "notes_on_the_results": {"notes": ["The numbers that follow are only as calculated, and are too unsure to count as results. The response to a field didn't converge with the k-points of our usual mesh, and no finer one was run.", "Electronic permittivity ε∞, with the ions held: 6.85 in the plane of a and b and 4.71 along c, with a mean of 6.14. Well below the gap and above the vibrations, the mean gives a refractive index of 2.477, and the birefringence is 0.447, with the lower index for a field along c.", "Born charges in e, as means over directions: Mg1 +2.10 (principal values +1.16, +1.16 and +4.00), Mg2 +2.68 (principal values +2.35, +2.35 and +3.33), Nb +2.93 (principal values +2.09, +2.72 and +4.00), O1 −2.85 (principal values −3.05, −3.05 and −2.47), O2 −2.50 (principal values −5.51, −1.36 and −0.64), O3 −1.97 (principal values −3.05, −1.55 and −1.33).", "Where the gap without exact exchange is narrow or closed, as it is here, HSE06's electronic permittivity can be far off.", "The remaining notes are on the crystal's structure and ground state.", "At its size, the gap in r²SCAN is typically 20 to 40% too narrow, by our tests, and can be under half the real one."]}, "run_times": {"this_property": ["HSE06 single point (20 atoms, 36 k-points): 25 s on 16 vCPUs (AMD EPYC).", "HSE06 DFPT permittivity and Born charges with their ground state (20 atoms, 36 k-points): 5.2 min on 16 vCPUs (AMD EPYC).", "Together these used 89 vCPU-minutes."]}}